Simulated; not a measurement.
{"formula": "W10O29", "space_group": "P2/m", "property": "relaxed structure and ground state", "method": {"name": "BLYP", "program": "dft", "in_general": "The crystal is relaxed with density functional theory in a plane-wave PAW code, using BLYP, a GGA functional, with spin. DFT starts from a learned potential's guess (PET-MAD or PET-OMat) where that lies near the starting structure, and from the starting structure too where the guess goes far. A few collinear magnetic orders are tried wherever a moment survives, and the relaxation keeps the starting symmetry unless such an order lowers it. All this is at 0 K, for perfectly ordered crystals, without zero-point energy, spin–orbit coupling, a Hubbard U or long-range dispersion forces."}, "structure": {"cell": {"a": 12.276, "b": 3.833, "c": 24.108, "beta": 94.31}, "sites": [["W", "2m", 0.0168, 0, 0.8248], ["W", "2m", 0.1128, 0, 0.3283], ["W", "2m", 0.1443, 0, 0.9745], ["W", "2m", 0.177, 0, 0.6202], ["W", "2m", 0.2358, 0, 0.4846], ["W", "2m", 0.2732, 0, 0.1231], ["W", "2m", 0.308, 0, 0.7742], ["W", "2m", 0.4001, 0, 0.2749], ["W", "2m", 0.435, 0, 0.9257], ["W", "2m", 0.4759, 0, 0.5692], ["O", "1a", 0, 0, 0], ["O", "1d", 0.5, 0, 0], ["O", "2m", 0.0366, 0, 0.6383], ["O", "2m", 0.0488, 0, 0.259], ["O", "2m", 0.082, 0, 0.8961], ["O", "2m", 0.1286, 0, 0.5324], ["O", "2m", 0.1252, 0, 0.1537], ["O", "2m", 0.164, 0, 0.7925], ["O", "2m", 0.1712, 0, 0.4159], ["O", "2m", 0.2087, 0, 0.0507], ["O", "2m", 0.2494, 0, 0.6877], ["O", "2m", 0.256, 0, 0.3106], ["O", "2m", 0.2916, 0, 0.9487], ["O", "2m", 0.324, 0, 0.5761], ["O", "2m", 0.3352, 0, 0.2056], ["O", "2m", 0.371, 0, 0.8451], ["O", "2m", 0.4013, 0, 0.4795], ["O", "2m", 0.4165, 0, 0.1023], ["O", "2m", 0.4563, 0, 0.743], ["O", "2m", 0.4639, 0, 0.3618], ["O", "2n", 0.0194, 0.5, 0.8188], ["O", "2n", 0.1112, 0.5, 0.3373], ["O", "2n", 0.1451, 0.5, 0.9736], ["O", "2n", 0.1818, 0.5, 0.612], ["O", "2n", 0.2525, 0.5, 0.4873], ["O", "2n", 0.2702, 0.5, 0.1276], ["O", "2n", 0.3095, 0.5, 0.7671], ["O", "2n", 0.3996, 0.5, 0.2833], ["O", "2n", 0.4374, 0.5, 0.9229], ["O", "2n", 0.4761, 0.5, 0.5635]], "relaxed_in": "BLYP", "starting_structure": "a measured one from the Crystallography Open Database", "before_relaxation": {"space_group": "P2/m", "cell": {"a": 12.1, "b": 3.78, "c": 23.4, "beta": 95}, "sites": [["W", "2m", 0.019, 0, 0.822], ["W", "2m", 0.11, 0, 0.331], ["W", "2m", 0.147, 0, 0.974], ["W", "2m", 0.178, 0, 0.618], ["W", "2m", 0.24, 0, 0.483], ["W", "2m", 0.273, 0, 0.128], ["W", "2m", 0.308, 0, 0.771], ["W", "2m", 0.403, 0, 0.28], ["W", "2m", 0.437, 0, 0.923], ["W", "2m", 0.47, 0, 0.568], ["O", "1a", 0, 0, 0], ["O", "1d", 0.5, 0, 0], ["O", "2m", 0.034, 0, 0.643], ["O", "2m", 0.046, 0, 0.255], ["O", "2m", 0.083, 0, 0.898], ["O", "2m", 0.105, 0, 0.525], ["O", "2m", 0.127, 0, 0.153], ["O", "2m", 0.163, 0, 0.796], ["O", "2m", 0.175, 0, 0.407], ["O", "2m", 0.21, 0, 0.051], ["O", "2m", 0.243, 0, 0.694], ["O", "2m", 0.257, 0, 0.306], ["O", "2m", 0.292, 0, 0.948], ["O", "2m", 0.313, 0, 0.578], ["O", "2m", 0.338, 0, 0.204], ["O", "2m", 0.372, 0, 0.847], ["O", "2m", 0.4, 0, 0.474], ["O", "2m", 0.418, 0, 0.103], ["O", "2m", 0.452, 0, 0.745], ["O", "2m", 0.467, 0, 0.356], ["O", "2n", 0.019, 0.5, 0.822], ["O", "2n", 0.11, 0.5, 0.331], ["O", "2n", 0.147, 0.5, 0.974], ["O", "2n", 0.178, 0.5, 0.618], ["O", "2n", 0.24, 0.5, 0.483], ["O", "2n", 0.273, 0.5, 0.128], ["O", "2n", 0.308, 0.5, 0.771], ["O", "2n", 0.403, 0.5, 0.28], ["O", "2n", 0.437, 0.5, 0.923], ["O", "2n", 0.47, 0.5, 0.568]]}}, "values": {"volume_Å3_per_atom": 14.5, "density_g_per_cm3": 6.76, "formation_energy_eV_per_atom": -2.347, "band_gap_eV": 0.0, "magnetic_order": "none"}, "measured": ["Measured at an unlisted temperature: a = 12.100 Å, b = 3.780 Å, c = 23.400 Å and β = 95.00° (Arkiv foer Kemi 1, 513, 1949; COD 1538317). The relaxed volume is 6.1% larger. In the measured cell, the relaxed fractional coordinates put the farthest atom 0.32 Å from its measured place. One W atom's nearest neighbours in the measured crystal include O at 1.88 Å, and in the relaxed one those two lie 2.18 Å apart."], "notes_on_the_results": {"notes": ["Relaxed W₁₀O₂₉: space group P2/m, 78 atoms in the primitive cell, 14.50 Å³ per atom, 6.76 g/cm³", "Neighbours: W1, W2, W3, W4, W6, W7, W8 and W9 have 6 O at 1.79 to 2.18 Å [WO₆ octahedron, uneven bonds, angles 72 to 101°]. W5 and W10 have 6 O (5 at 1.77 to 2.05 and 1 at 2.28 to 2.38 Å) [WO₆ octahedron, uneven bonds, angles 71 to 109°]. O1, O2, O5, O7, O8, O10, O12, O13, O18, O19, O21, O22, O23, O24, O25, O26, O27, O28, O29 and O30 have 2 W at 1.84 to 2.03 Å (167 to 180° apart). O3, O4, O9, O11, O15, O16 and O20 have 2 W (1 at 1.77 to 1.82 and 1 at 2.04 to 2.18 Å) (170 to 178° apart). O6 has 2 W at 1.81 and 2.15 Å (118° apart). O14 has 3 W (1 at 1.88, 1 at 2.16 and 1 at 2.38 Å). O17 has 3 W (1 at 1.98, 1 at 2.05 and 1 at 2.28 Å). The shortest W–W distance is 3.40 Å.", "DFT ends in this structure both from the starting structure and from a learned potential's guess.", "Formation energy: −2.347 eV per atom, from bcc W (space group Im-3m) and O₂ molecules.", "Magnetism: no moments. No lower state came from starting with parallel or opposed spins.", "Band gap (BLYP): none, so it is a metal. Its Fermi level lies about 0.5 eV above a gap of about 0.9 eV, with 4 electrons between them for every 78 atoms. The density of states at the Fermi level, averaged over about 0.1 eV, is 0.10 per eV per atom."]}, "run_times": {"this_calculation": ["The learned potential PET-MAD, first guess at the structure, which DFT may not use (78 atoms): 38 s on 4 vCPUs (AMD EPYC).", "BLYP single point, 28 runs: from 13 s (78 atoms, 16 k-points, light settings) to 78 s (156 atoms, 12 k-points, spin-polarised, light settings) on 16 vCPUs, summing to 18 min.", "BLYP relaxation, 2 runs (78 atoms): 44 s (21 k-points, 10 steps) and 1.7 min (42 k-points, 12 steps) on 16 vCPUs (AMD EPYC).", "BLYP single point with band energies (78 atoms, 40 k-points, bands at 74 k-points): 74 s on 16 vCPUs (AMD EPYC).", "Together these used 5.7 vCPU-hours."]}}